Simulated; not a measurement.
{"material": "amorphous SiO₂/largely crystalline HfO₂ with an oxide layer of 75% Pr and 25% Gd", "family": "dipole layers between amorphous silica and largely crystalline hafnia", "design": {"dopant": "Pr", "codopant": "Gd", "share": 25}, "added_cations_1e14_per_cm2": {"Gd": 1.81, "Pr": 5.44}, "method": "Learned potentials made this structure. NEP89 quenched the two films, and PET-MAD relaxed them, and then, with every mass set to 25 u, melted the middle of the stack at 5000 K, held it at 3200 K for 4.5 ps, cooled it to 1400 K in 9 ps and then to 100 K, and relaxed it. r²SCAN in VASP at 420 eV (PAW, Γ point, dipole correction) then relaxed it for up to 12 steps, towards 0.12 eV/Å. Atoms tagged 0 stayed where the potentials put them, and those tagged 2 moved as one body. A threshold shift is the vacuum step of a blank, which is the same stack with a layer of HfO₂, less this stack's. The learned potential is poor for open 4f shells, so it melted Y in place of Gd, and only the DFT relaxation tells the two apart. There Gd is trivalent, with its 4f electrons held in the core, so their levels are left out of the gap. The learned potential is poor for open 4f shells, so it melted La in place of Pr, and only the DFT relaxation tells the two apart. There Pr is trivalent, with its 4f electrons held in the core, so their levels are left out of the gap. Our DFT code has no PAW file of Eu, Gd or Yb with 4f in the core, so VASP calculated these cells. The undoped ones are our DFT code's.", "check_against_measurements": "This method missed its check: for six elements, differences between mean shifts were 0.32 V off, where 0.25 was allowed and predicting no change gives 0.44. That supports a large change's direction, and not its size. The other quantities are unchecked. Measured with Gd alone, in other stacks: about −0.35 V from a cap of unknown dose, though +0.11 V without the gate's silicon overlayer (Caraveo-Frescas et al., Applied Physics Letters, 2012). No measured shift was compared for Pr.", "limits": "There is no silicon channel, gate metal or fixed charge, and the layer was put at the interface by hand. The potentials have no explicit long-range electrostatics. PET-MAD's energies favour large dipoles more than r²SCAN's do, so it probably exaggerates differences between layers. The slab's free faces can set its gap. The melt's height is fixed by an assumed volume for each oxide, which the added thickness mostly repeats.", "note": "This is one small glass. Its step scatters from glass to glass by 0.6 to 1.2 V, depending on the layer, so only the mean of many is a prediction. A state's shares are of its weight inside VASP's PAW spheres, and another division would give other shares.", "caution": "Some of these results are doubtful; see the notes after them.", "zero_of_the_shifts": "The blank only adds HfO₂ to HfO₂, which should shift nothing, yet its vacuum step lies 0.26 ± 0.05 V from that of the stack with no layer, for an unknown cause. So the zero of these shifts is unsure by about that much, and those from the blank were mostly more negative than the measured ones.", "threshold_shift_of_all_cells_V": {"mean": -0.551, "standard_error": 0.065, "cells": 128, "mean_from_the_stack_with_no_layer": -0.287}, "r2SCAN": {"vacuum_step_hafnia_less_silica_eV": -0.618, "slab_gap_eV": 4.275, "highest_filled_state_shares": {"O": 0.91, "Si": 0.01, "Hf": 0.02, "Gd": 0.06, "Pr": 0.01}, "lowest_empty_state_shares": {"O": 0.44, "Si": 0.3, "Hf": 0.06, "Gd": 0.06, "Pr": 0.14}, "threshold_shift_V": -0.388, "largest_force_left_eV_per_angstrom": 0.299, "dopants": {"Gd": {"effective_coordination_number": 4.5, "oxygen_bond_angstrom": 2.245, "share_of_its_oxygens_on_Si": 0.12, "share_of_its_oxygens_on_Hf": 0.62}, "Pr": {"effective_coordination_number": 6.21, "oxygen_bond_angstrom": 2.429, "share_of_its_oxygens_on_Si": 0.23, "share_of_its_oxygens_on_Hf": 0.69}}, "Si_O_Si_bridges": 45, "oxygens_on_one_Si": 6, "O_O_bonds": 0}, "structure_from_the_learned_potentials": {"cell_angstrom": [10.5, 10.5, 29.0], "elements": "O Si O Si O O O O O O Si O Si O O O O Si O Si O O O Si O O Si O O O O Si Si Si O O Si O Si O O O O O O O Si Si Si O Si O Si Si O Si O O O O Si O Si Si O O O O O O Si O O Hf O O Hf Hf Hf Hf O Hf O O Hf O Hf Hf Hf Hf O Hf O O O Hf O O Hf Hf O O O O O O O O O O O Hf Hf O O O O O Hf O Hf Hf O Hf Hf O O O Hf O O O O O O O Hf O O O O O O O Gd O Pr Pr Pr O O Pr Pr O O O O O O O Pr O Gd O", "tags": "01110011101001001010010001100110000011100011000111010000011110111111101121121222211212222111122112211222212212121121222121121112222112111112121111111111111111111111", "positions_angstrom": [[3.092, 1.121, 7.444], [0.172, 8.568, 11.464], [5.445, 5.824, 9.454], [5.863, 9.108, 10.9], [2.183, 6.984, 5.653], [3.866, 6.94, 7.694], [0.658, 2.56, 9.014], [10.338, 7.832, 10.061], [2.861, 0.968, 11.978], [9.058, 6.115, 8.362], [2.806, 10.136, 11.05], [5.565, 9.463, 7.286], [1.804, 0.98, 8.41], [0.474, 5.295, 10.043], [3.583, 2.873, 5.63], [0.832, 9.074, 6.291], [9.151, 1.119, 9.772], [8.568, 6.41, 6.852], [2.096, 0.044, 9.627], [7.041, 9.083, 7.847], [3.903, 4.361, 7.927], [10.217, 7.555, 12.663], [1.005, 6.893, 7.964], [4.42, 4.039, 6.413], [9.868, 6.897, 5.962], [5.77, 7.534, 11.444], [5.821, 4.382, 13.392], [9.535, 0.22, 5.283], [8.294, 2.97, 7.913], [0.369, 1.618, 11.806], [4.287, 9.578, 10.7], [8.001, 0.454, 5.816], [0.483, 0.132, 6.018], [3.167, 1.306, 5.839], [6.786, 10.088, 5.078], [8.024, 4.979, 6.229], [1.811, 4.996, 10.933], [9.66, 4.903, 12.605], [8.398, 4.409, 11.691], [7.524, 7.674, 7.094], [7.779, 2.079, 5.637], [0.487, 0.898, 7.465], [6.753, 9.05, 9.488], [0.293, 5.981, 14.7], [7.997, 10.326, 7.345], [5.934, 3.531, 6.62], [3.774, 6.914, 6.049], [9.474, 2.6, 9.147], [1.789, 2.204, 12.278], [1.756, 9.002, 11.604], [7.532, 3.424, 6.561], [1.746, 2.685, 13.818], [3.947, 5.738, 8.8], [5.308, 9.598, 5.689], [4.627, 8.132, 5.337], [0.841, 7.464, 6.441], [4.285, 0.281, 5.271], [5.15, 3.039, 13.962], [6.466, 9.81, 12.209], [9.689, 9.811, 11.609], [9.477, 0.902, 11.355], [4.343, 5.45, 5.585], [10.443, 6.515, 9.128], [5.985, 5.999, 10.954], [8.925, 3.569, 10.418], [2.752, 6.598, 18.273], [2.17, 3.47, 11.291], [2.956, 5.731, 10.054], [7.337, 3.878, 12.862], [1.712, 0.873, 5.206], [0.198, 6.064, 13.11], [5.737, 5.512, 14.561], [3.82, 3.063, 21.915], [4.248, 6.431, 19.634], [0.219, 6.221, 18.354], [9.02, 8.309, 23.87], [9.639, 6.456, 16.383], [10.317, 3.058, 23.498], [2.406, 8.31, 22.397], [5.069, 3.058, 23.499], [6.541, 10.058, 22.108], [9.278, 10.051, 19.796], [7.832, 1.245, 20.268], [9.069, 6.557, 21.912], [1.332, 1.443, 18.649], [9.02, 1.311, 23.87], [10.317, 6.558, 23.498], [10.318, 10.057, 23.499], [7.654, 1.308, 22.394], [1.685, 4.767, 18.347], [2.609, 8.464, 20.184], [6.596, 1.292, 18.421], [2.896, 2.932, 18.249], [9.069, 10.057, 21.912], [3.771, 8.311, 23.873], [9.113, 2.941, 19.835], [0.967, 1.665, 16.597], [3.771, 4.815, 23.874], [2.405, 4.811, 22.398], [1.327, 8.384, 18.264], [2.472, 8.361, 16.367], [0.961, 4.808, 23.92], [3.771, 1.312, 23.872], [9.021, 4.81, 23.87], [1.292, 6.56, 22.109], [5.246, 4.649, 19.704], [9.071, 3.059, 21.911], [6.214, 8.308, 23.918], [8.332, 1.471, 12.27], [6.542, 3.058, 22.109], [10.338, 8.324, 16.753], [5.068, 10.058, 23.499], [3.919, 9.741, 16.418], [7.945, 8.324, 20.197], [6.213, 1.308, 23.92], [8.383, 4.812, 20.269], [1.292, 3.059, 22.11], [1.292, 10.06, 22.11], [7.655, 4.808, 22.394], [2.654, 1.289, 20.286], [2.404, 1.31, 22.398], [9.17, 6.694, 19.798], [0.239, 10.229, 18.279], [7.654, 8.309, 22.395], [4.021, 9.948, 19.79], [2.67, 4.784, 20.206], [5.569, 2.542, 17.192], [3.82, 10.06, 21.914], [5.068, 6.558, 23.498], [6.541, 6.558, 22.107], [3.82, 6.561, 21.914], [7.96, 2.791, 18.234], [8.084, 10.319, 18.062], [0.963, 8.309, 23.922], [8.91, 1.749, 15.205], [5.304, 10.187, 17.87], [4.092, 3.049, 19.868], [0.326, 3.37, 18.835], [8.166, 6.484, 18.101], [0.963, 1.308, 23.922], [10.445, 8.315, 19.827], [6.213, 4.807, 23.92], [5.155, 8.232, 19.638], [10.366, 1.289, 20.104], [9.522, 10.459, 16.304], [7.698, 9.749, 15.124], [3.465, 2.64, 15.698], [6.855, 8.009, 13.955], [6.713, 8.216, 17.654], [5.193, 1.337, 19.868], [5.239, 6.289, 17.644], [6.928, 4.565, 17.093], [3.624, 6.446, 15.917], [1.625, 5.789, 12.357], [5.197, 5.047, 12.016], [2.743, 10.191, 18.177], [3.977, 0.585, 15.091], [7.582, 5.709, 11.097], [5.132, 8.332, 15.657], [2.069, 4.617, 16.389], [6.971, 1.21, 13.909], [7.916, 6.957, 15.632], [10.485, 3.173, 15.301], [9.192, 4.496, 16.413]]}, "structure_after_r2SCAN": {"cell_angstrom": [10.5, 10.5, 29.0], "elements": "O Si O Si O O O O O O Si O Si O O O O Si O Si O O O Si O O Si O O O O Si Si Si O O Si O Si O O O O O O O Si Si Si O Si O Si Si O Si O O O O Si O Si Si O O O O O O Si O O Hf O O Hf Hf Hf Hf O Hf O O Hf O Hf Hf Hf Hf O Hf O O O Hf O O Hf Hf O O O O O O O O O O O Hf Hf O O O O O Hf O Hf Hf O Hf Hf O O O Hf O O O O O O O Hf O O O O O O O Gd O Pr Pr Pr O O Pr Pr O O O O O O O Pr O Gd O", "tags": "01110011101001001010010001100110000011100011000111010000011110111111101121121222211212222111122112211222212212121121222121121112222112111112121111111111111111111111", "positions_angstrom": [[3.092, 1.121, 7.444], [0.313, 8.483, 11.505], [5.488, 5.723, 9.351], [5.913, 8.961, 10.865], [2.183, 6.984, 5.653], [3.866, 6.94, 7.694], [0.77, 2.44, 9.042], [10.357, 7.65, 10.191], [2.886, 0.884, 11.718], [9.058, 6.115, 8.362], [2.882, 10.006, 10.885], [5.565, 9.463, 7.286], [1.804, 0.98, 8.41], [0.555, 5.146, 9.868], [3.583, 2.873, 5.63], [0.832, 9.074, 6.291], [9.225, 1.043, 9.739], [8.568, 6.41, 6.852], [2.122, -0.138, 9.477], [7.041, 9.083, 7.847], [3.903, 4.361, 7.927], [10.455, 7.556, 12.824], [1.005, 6.893, 7.964], [4.42, 4.039, 6.413], [9.868, 6.897, 5.962], [5.699, 7.37, 11.344], [5.924, 3.897, 13.125], [9.535, 0.22, 5.283], [8.294, 2.97, 7.913], [0.36, 1.676, 11.801], [4.392, 9.511, 10.608], [8.001, 0.454, 5.816], [0.483, 0.132, 6.018], [3.167, 1.306, 5.839], [6.786, 10.088, 5.078], [8.024, 4.979, 6.229], [1.868, 4.919, 10.801], [9.729, 5.028, 12.387], [8.495, 4.399, 11.564], [7.524, 7.674, 7.094], [7.779, 2.079, 5.637], [0.487, 0.898, 7.465], [6.806, 8.961, 9.469], [0.629, 5.582, 14.561], [7.997, 10.326, 7.345], [5.934, 3.531, 6.62], [3.774, 6.914, 6.049], [9.53, 2.518, 9.106], [1.888, 2.134, 12.06], [1.909, 8.857, 11.523], [7.532, 3.424, 6.561], [2.037, 2.557, 13.596], [3.947, 5.738, 8.8], [5.308, 9.598, 5.689], [4.627, 8.132, 5.337], [0.841, 7.464, 6.441], [4.285, 0.281, 5.271], [5.33, 2.434, 13.334], [6.618, 9.518, 12.188], [9.897, 9.777, 11.622], [9.512, 0.846, 11.347], [4.343, 5.45, 5.585], [10.462, 6.448, 9.116], [6.005, 5.852, 10.852], [9.019, 3.522, 10.33], [2.97, 6.054, 17.797], [2.28, 3.4, 11.091], [3.0, 5.794, 10.052], [7.521, 3.8, 12.722], [1.712, 0.873, 5.206], [0.369, 5.969, 13.049], [5.696, 4.711, 14.531], [4.365, 2.458, 21.395], [4.611, 5.944, 19.072], [0.426, 5.304, 17.975], [9.565, 7.705, 23.349], [9.82, 5.771, 16.131], [10.862, 2.454, 22.978], [2.951, 7.706, 21.877], [5.614, 2.454, 22.979], [7.086, 9.454, 21.587], [9.75, 9.448, 19.291], [8.353, 0.623, 19.747], [9.614, 5.953, 21.392], [1.827, 0.814, 18.139], [9.565, 0.707, 23.349], [10.862, 5.953, 22.977], [10.863, 9.453, 22.978], [8.199, 0.704, 21.874], [2.066, 4.14, 17.916], [3.155, 7.828, 19.685], [7.092, 0.694, 17.82], [3.378, 2.341, 17.753], [9.614, 9.453, 21.392], [4.316, 7.707, 23.353], [9.565, 2.328, 19.308], [1.688, 0.985, 16.073], [4.316, 4.211, 23.353], [2.95, 4.207, 21.878], [1.793, 7.882, 17.792], [2.733, 7.945, 15.838], [1.506, 4.204, 23.4], [4.316, 0.707, 23.352], [9.566, 4.206, 23.35], [1.837, 5.956, 21.588], [5.644, 4.078, 19.0], [9.616, 2.454, 21.391], [6.759, 7.703, 23.397], [8.287, 1.325, 12.185], [7.087, 2.454, 21.589], [10.678, 7.561, 16.506], [5.613, 9.453, 22.978], [4.282, 9.213, 15.906], [8.436, 7.779, 19.728], [6.758, 0.704, 23.4], [8.868, 4.19, 19.82], [1.836, 2.454, 21.59], [1.837, 9.456, 21.589], [8.2, 4.204, 21.874], [3.167, 0.694, 19.777], [2.949, 0.705, 21.878], [9.57, 6.084, 19.326], [0.665, 9.666, 17.735], [8.199, 7.705, 21.874], [4.536, 9.381, 19.283], [3.118, 4.173, 19.713], [6.196, 1.765, 16.298], [4.365, 9.455, 21.394], [5.613, 5.953, 22.978], [7.086, 5.954, 21.587], [4.365, 5.957, 21.393], [8.217, 2.336, 17.874], [8.525, 9.704, 17.579], [1.508, 7.704, 23.401], [9.321, 1.028, 14.94], [5.689, 9.61, 17.351], [4.552, 2.478, 19.374], [0.696, 2.638, 18.069], [8.395, 5.868, 17.738], [1.508, 0.703, 23.402], [10.915, 7.686, 19.294], [6.758, 4.203, 23.4], [5.631, 7.667, 19.152], [10.866, 0.696, 19.585], [9.939, 9.627, 15.748], [7.903, 9.148, 14.91], [3.802, 2.108, 15.219], [7.125, 7.532, 13.599], [7.084, 7.684, 17.12], [5.692, 0.818, 19.246], [5.447, 5.873, 17.172], [7.05, 4.054, 16.71], [3.783, 5.932, 15.476], [1.728, 5.722, 12.202], [5.292, 4.835, 11.9], [3.18, 9.57, 17.748], [4.506, 0.04, 14.587], [7.618, 5.678, 10.994], [5.405, 7.762, 15.14], [2.452, 4.04, 15.993], [7.078, 0.713, 13.941], [8.169, 6.408, 15.261], [10.814, 2.531, 15.154], [9.264, 3.891, 15.864]]}, "notes_on_the_results": {"known_limit": "Where our DFT code holds a lanthanide's 4f shell in the core, it uses pslibrary's PAW files with an added f projector. That projector was set by agreement with VASP, so a repeat in VASP isn't wholly independent. "}, "run_times": ["melt and quench of 2 cells with the learned potential PET-MAD, 64 runs (164 atoms): 1,934 to 5,823 s each on 4 vCPUs (AMD EPYC, Intel Xeon).", "r²SCAN relaxation in VASP, 128 runs (164 atoms): 898 to 4,539 s each on 16 vCPUs (AMD EPYC, Intel Xeon).", "HSE06 single point in VASP, 4 runs (164 atoms): 1,324 to 2,390 s each on 16 vCPUs (AMD EPYC, Intel Xeon)."]}